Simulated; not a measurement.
{"title": "A matched pair for the selective deposition of HfO₂: HfCl₄, with pyridine as the inhibitor, on Cu(111) and on HfO₂", "precursor": "HfCl₄ [hafnium tetrachloride]", "inhibitor": "pyridine", "co-reactant": "H₂O [water]", "series": ["Selective deposition: each precursor, after pyridine, on two surfaces. The first is bare Cu(111), and the second is amorphous HfO₂ with 6.7 OH per nm²", "Selective deposition: HfCl₄ [hafnium tetrachloride], after each inhibitor, on two surfaces. The first is bare Cu(111), and the second is amorphous HfO₂ with 6.7 OH per nm²", "Selective deposition: HfCl₄ [hafnium tetrachloride], after pyridine, on two surfaces. The first is bare Cu(111), and the second is each member in turn"], "method": "Plane-wave PAW DFT, on periodic slabs. Learned potentials quenched any glass and proposed the poses and paths, and r²SCAN+rVV10 refined the lowest, so it gives the structures, bond lengths and charges. The other functionals' energies are single points on those structures, with hybrids only where the slab has a gap. A lower pose or path may exist, and only a few sorts of first reaction were searched. On a layer those were up to three sorts at what is left of the surface, and one attack on the inhibitor.", "known_errors": "Such calculations failed our test of whether they predict a measured selectivity. A kinetic rule, which we fixed beforehand, turned their energies into a call of growth on one surface, on the other, or with no selectivity. It was right for 22 of 50 published cases (44%), where always saying “no selectivity” is right for 25. Of the 25 selective cases it got 6 and had 3 backwards, and it called 9 of the other 25 selective. Where all the functionals agreed it was right for 19 of 38. On 24 further cases it got 11, as does that same guess. This tests the slabs, the energies and that rule together, and says nothing of any one energy's accuracy. The simpler comparisons of rates that are given here weren't tested themselves, and neither they nor the methods' agreement should be read as a forecast of whether or where a film grows. Each surface is one small, ideal patch, which is taken to stay as it is. A rate is that of the most reactive site that was found, however scarce, so a face with few such sites can seem as reactive as one with many. Steps, grain boundaries, dirt, later reactions, the precursor's decomposition in the gas and the growth of nuclei are left out, so a ratio of first steps' rates isn't a film's selectivity. This method's transition states missed our check against measurements: r²SCAN+rVV10 put 18 of 19, mostly of small molecules on silicon and metals, lower against the gas than experiments do, and was off by 0.38 eV on average (76% of their mean size, or 3.7 decades in a rate at 250 °C), and rev-vdW-DF2 by 0.30 eV (59%). A second check judged r²SCAN+rVV10's mean errors by pass marks that we fixed beforehand. Its measurements are mostly of small molecules, and its desorptions mostly of weakly bound ones, near 200 K. The 55 free-energy barriers to desorption from metals were 22% off, mostly too high, which passes, but is no better than guessing one value for all (rev-vdW-DF2 was 30% off, mostly too low, and misses). Without Au and Ag r²SCAN+rVV10's error is 32%, which would miss. The 31 on bare oxides and graphite were 18% off, which passes (rev-vdW-DF2 was 29% off, and misses). The 20 prefactors of desorption were 1.5 decades off, mostly too high, which only just passes, but is no better than guessing one value for all. The 16 free-energy barriers to a first reaction on metals were 26% off, mostly too low, which misses (rev-vdW-DF2 was 26% off, mostly too low, and misses). The 14 free-energy barriers to a layer's decomposition on metals were 51% off, mostly too high, which misses, and is no better than guessing one value for all (rev-vdW-DF2 was 50% off, and misses). The worst was four times too high, in a perfect layer that left its fragments no free site, and 3 more layers gave no value. The 10 chances that a precursor reacts at a collision were 4.2 decades off, too high in 8, which misses, and is no better than guessing one value for all (rev-vdW-DF2 was 4.0 decades off, too high in 8, and misses). About half of those references are our estimates from the dose that saturates a face, whereas the calculation is for its best site. The 12 chances that H₂ or CH₄ reacts at a collision with a metal were 1.6 decades off, too high in 12, which passes (rev-vdW-DF2 was 1.0 decades off, too high in 10, and passes). The 43 full layers' densities were 27% off, which misses. On metals the outcome was right for 42 of 43 molecules that react on heating, and 18 of 27 that leave whole, which misses. Another 5 of its slowest cases hadn't ended. No rate was checked for a precursor of Mo, Ru or Hf, on a native oxide, or for any precursor on a layer.", "definitions": "Energies are electronic ones, in eV, with no zero-point term. A binding energy, a top and a reaction energy count from the surface and the molecule apart, and are negative where they lie lower. A reaction's top is its highest saddle, or what stands in for one, and its products may lie higher still. Its barrier is that top above the whole molecule's bound state, as it's given. No barrier was searched between that state and the gas or a path's start, so the desorption barrier is taken as the binding's size. A reaction's values are those of the site where its path was followed, and its product may lie lower at another. A table of the fastest reaction's rates takes each method's own fastest at each temperature. But on a layer each reaction's way in from the gas was followed too, and gives the top where it's the harder step. A layer's loss counts from the intact layer, with any co-reactant apart. It's that of one of the better-held molecules, so a weaker one may go sooner, and the last ones later. A method that has no value for it is given r²SCAN+rVV10's in the fates. Those and the uptakes are a freshly dosed layer's, before any co-reactant. A star marks what is bound to the surface, and ·H a molecule or ligand that has taken up a hydrogen.", "rates": {"about": "Rates are by transition-state theory, from each named method's energies on r²SCAN+rVV10's structures, with a value for each temperature. The spread is the range of the methods' logarithms. rev-vdW-DF2 and optB88-vdW are close kin, so their agreement shows little. Gases are ideal, with their translation, rigid rotation, symmetry number and spin. Calculated vibrations are r²SCAN+rVV10's harmonic ones, of the whole molecule and of the surface's light atoms that it engages. A small imaginary one counts as real, and any under 50 cm⁻¹ is raised to that. Vibrations from the clean face are r²SCAN+rVV10's harmonic ones for the same sort of state without the inhibitor, so they leave out any entropy that crowding takes. Estimated vibrations come from a rule of ours, which turns a gas's rigid motions into soft vibrations and is fitted to calculated ones, so their prefactors are only typical ones. On 919 calculated states, most of them outside that fit, it misses the free energy's thermal part by 12% on average (about 13-fold in a rate at 280 °C), and by far more with bulky ligands, so it's shifted to match a like calculated state where there is one. Every site is taken to cover 0.2 nm², to match the calculated one, to ignore its neighbours and to trap each molecule that strikes it while it's empty. Desorption follows from that by detailed balance. “At once” marks a constant over kT/h, about 10¹³ s⁻¹, where this theory fails and no spread is given. A reaction's rate is how fast an unreacted site is converted for good, if that were its only reaction. A product can fall back until its by-product leaves, or until a further step uses it up, which is assumed to take a second. Only the time that a site spends unreacted is counted, so a rate can exceed that step's. A layer's group that leaves as a molecule counts as lost only once it's in the gas. An H atom that splits off an arriving molecule on a metal is assumed not to return. The rate includes the wait for a molecule, so it can't exceed the collisions, and methods that all reach that limit may still differ on the barrier. Tunnelling, other conformers and a weakly bound molecule's free gliding are left out, so the spread isn't the whole error. These are single steps on an ideal face, and not rates of growth.", "celsius": [150, 250, 350], "pressures_Pa": {"precursor": 10, "inhibitor": 100, "co-reactant": 100}}, "surfaces": {"Cu(111)": {"is": "bare Cu(111)", "work_function_eV": {"r²SCAN+rVV10": 4.93}}, "HfO₂": {"is": "amorphous HfO₂ with 6.7 OH per nm²", "note": "This is one patch of 1.2 nm² of one glass, whose sites differ from each other and from other patches'.", "slab's_band_edges_from_the_vacuum_eV": {"r²SCAN+rVV10": {"highest_filled": -5.69, "lowest_empty": -1.4}, "HSE06-D3(BJ)": {"highest_filled": -6.39, "lowest_empty": -1.07}}}}, "precursor_on_the_clean_surfaces": {"Cu(111)": {"cell": "0.88 nm², 64 atoms before the gas, 4×4 k-points and 510 eV", "whole_molecule": {"held_by": "4 bonds between its Hf and the face's Cu and 3 bonds between its Cl and the face's Cu", "shortest_distances_Å": {"its Hf to the face's Cu": 2.51, "its Cl to the face's Cu": 2.43}, "its_most_stretched_bond": "Hf–Cl, by 8%", "bader_charge_of_the_bound_molecule_e": -0.3, "binding_energy_eV": {"r²SCAN+rVV10": -1.24, "rev-vdW-DF2": -0.72, "optB88-vdW": -0.78, "spread": "0.52 eV (42%)"}, "vibrations": "calculated", "desorption": {"log10_prefactor_per_second_at_250_C": 16.5, "log10_rate_constant_per_second": {"r²SCAN+rVV10": [3.0, 5.6, 7.4], "rev-vdW-DF2": [9.2, 10.6, 11.6], "optB88-vdW": [8.5, 10.1, 11.1], "spread": [6.2, 5.0, 4.2]}}}, "fastest_reaction_by_r²SCAN+rVV10_at_250_C": {"equation": "HfCl₄ → HfCl₃* + Cl*", "doubts": ["Some of these results are doubtful; see the notes after them."], "sort": "scission of its Hf–Cl bond", "lengths_at_its_top_Å": {"Hf–Cl, parting": 2.95}, "bader_charge_of_the_gas's_atoms_at_its_end_e": -0.21, "reaction_energy_eV": {"r²SCAN+rVV10": -1.19, "rev-vdW-DF2": -0.71, "optB88-vdW": -0.77, "spread": "0.48 eV (40%)"}, "vibrations": "calculated", "log10_prefactor_per_second_at_250_C": 12.8, "notes_on_the_results": {"doubts": ["By r²SCAN+rVV10 at 250 °C its product mostly falls back, so its rate rests on the assumed further step, and would be higher if that is quicker, as when its parts move apart on the metal or one of them desorbs."]}}}, "HfO₂": {"cell": "1.19 nm², 105 atoms before the gas, 1×1 k-points and 540 eV", "whole_molecule": {"held_by": "2 bonds between its Hf and the face's O, 1 bond between its Cl and the face's Hf and 2 hydrogen bonds between its Cl and the face's H", "shortest_distances_Å": {"its Hf to the face's O": 2.13, "its Cl to the face's Hf": 2.75, "its Cl to the face's H": 2.24}, "its_most_stretched_bond": "Hf–Cl, by 9%", "bader_charge_of_the_bound_molecule_e": -0.12, "binding_energy_eV": {"r²SCAN+rVV10": -2.85, "rev-vdW-DF2": -2.36, "optB88-vdW": -2.59, "HSE06-D3(BJ)": -3.03, "ωB97M-V": -3.01, "spread": "0.67 eV (24%)"}, "vibrations": "calculated", "desorption": {"log10_prefactor_per_second_at_250_C": 17.6, "log10_rate_constant_per_second": {"r²SCAN+rVV10": [-15.0, -8.7, -4.5], "rev-vdW-DF2": [-9.2, -4.1, -0.6], "optB88-vdW": [-11.9, -6.3, -2.5], "HSE06-D3(BJ)": [-17.2, -10.5, -6.0], "ωB97M-V": [-16.9, -10.3, -5.9], "spread": [8.0, 6.4, 5.4]}}}, "fastest_reaction_by_r²SCAN+rVV10_at_250_C": {"equation": "O–H* + HfCl₄ → O–HfCl₃* + HCl", "sort": "exchange of its Cl with the face's O–H", "lengths_at_its_top_Å": {"O–H, parting": 1.39, "H–Cl, forming": 1.43, "Hf–O, forming": 1.88}, "reaction_energy_with_the_by_product_in_the_gas_eV": {"r²SCAN+rVV10": -1.53, "rev-vdW-DF2": -1.23, "optB88-vdW": -1.38, "HSE06-D3(BJ)": -1.68, "ωB97M-V": -1.65, "spread": "0.45 eV (29%)"}, "desorption_barrier_of_the_by_product_eV": {"r²SCAN+rVV10": 0.39, "rev-vdW-DF2": 0.37, "optB88-vdW": 0.41, "HSE06-D3(BJ)": 0.42, "ωB97M-V": 0.34, "spread": "0.08 eV (21%)"}, "vibrations": "calculated", "log10_prefactor_per_second_at_250_C": 12.5}, "other_reactions": [{"equation": "HfCl₄ → HfCl₃* + Cl*", "r²SCAN+rVV10": {"reaction_energy_eV": -2.65}, "notes_on_the_results": {"doubts": ["At 250 °C its product mostly falls back."]}}]}}, "inhibitor_on_the_clean_surfaces": {"Cu(111)": {"cell": "0.88 nm², 64 atoms before the gas, 4×4 k-points and 510 eV", "whole_molecule": {"held_by": "1 bond between its N and the face's Cu", "shortest_distances_Å": {"its N to the face's Cu": 2.07}, "bader_charge_of_the_bound_molecule_e": 0.04, "binding_energy_eV": {"r²SCAN+rVV10": -0.98, "rev-vdW-DF2": -0.78, "optB88-vdW": -0.84, "spread": "0.20 eV (20%)"}, "vibrations": "calculated", "desorption": {"log10_prefactor_per_second_at_250_C": 16.4, "log10_rate_constant_per_second": {"r²SCAN+rVV10": [6.1, 8.1, 9.4], "rev-vdW-DF2": [8.5, 10.0, 11.0], "optB88-vdW": [7.7, 9.4, 10.5], "spread": [2.4, 1.9, 1.6]}}}, "fastest_reaction_by_r²SCAN+rVV10_at_250_C": {"equation": "pyridine → C₅H₄N* + H*, by C–H scission", "doubts": ["Some of these results are doubtful; see the notes after them."], "sort": "scission of one of its C–H bonds", "lengths_at_its_top_Å": {"C–H, parting": 1.57}, "bader_charge_of_the_gas's_atoms_at_its_end_e": -0.69, "reaction_energy_eV": {"r²SCAN+rVV10": -0.76, "rev-vdW-DF2": -0.35, "optB88-vdW": -0.32, "spread": "0.44 eV (58%)"}, "vibrations": "calculated", "log10_prefactor_per_second_at_250_C": 12.6, "notes_on_the_results": {"doubts": ["By r²SCAN+rVV10 at 250 °C its H could return within a second, so its rate holds only if that H is carried off."]}}}, "HfO₂": {"cell": "1.19 nm², 105 atoms before the gas, 1×1 k-points and 540 eV", "whole_molecule": {"held_by": "1 bond between its N and the face's Hf", "shortest_distances_Å": {"its N to the face's Hf": 2.52}, "bader_charge_of_the_bound_molecule_e": 0.04, "binding_energy_eV": {"r²SCAN+rVV10": -1.37, "rev-vdW-DF2": -1.19, "optB88-vdW": -1.4, "HSE06-D3(BJ)": -1.48, "ωB97M-V": -1.47, "spread": "0.29 eV (21%)"}, "vibrations": "calculated", "desorption": {"log10_prefactor_per_second_at_250_C": 17.0, "log10_rate_constant_per_second": {"r²SCAN+rVV10": [2.2, 5.1, 7.0], "rev-vdW-DF2": [4.3, 6.8, 8.4], "optB88-vdW": [1.8, 4.7, 6.7], "HSE06-D3(BJ)": [0.9, 4.0, 6.1], "ωB97M-V": [1.0, 4.1, 6.2], "spread": [3.4, 2.8, 2.3]}}}, "reactions": "None was found, of the sorts that are searched."}}, "inhibitor_layers": {"Cu(111)": {"form": "a layer of C₅H₄N from pyridine, held by N–Cu and C–Cu bonds (pyridine → C₅H₄N* + ½ H₂)", "molecules_in_the_cell": 7, "molecules_per_nm2": 4.7, "height_Å": 5.3, "bonds_to_the_face": {"C–Cu": {"for_each_molecule": 1.7, "mean_Å": 2.06}, "N–Cu": {"for_each_molecule": 1.0, "mean_Å": 2.0}}, "share_of_the_face_hidden_from_above": 0.95, "widest_opening_from_above_Å": 1.0, "widest_opening_with_one_missing_Å": 2.7, "energy_of_adding_the_first_eV": {"r²SCAN+rVV10": -0.44, "rev-vdW-DF2": -0.2, "optB88-vdW": -0.22, "spread": "0.24 eV (55%)"}, "loss_by_H₂O": {"equation": "C₅H₄N* + H₂O → pyridine + OH*", "doubts": ["Some of these results are doubtful; see the notes after them."], "reaction_energy_with_the_by_product_in_the_gas_eV": {"r²SCAN+rVV10": 0.17, "rev-vdW-DF2": 0.15, "optB88-vdW": 0.19, "spread": "0.04 eV (24%)"}, "vibrations": "calculated", "log10_rate_per_molecule_per_second": {"r²SCAN+rVV10": [-5.6, -4.2, -3.2], "rev-vdW-DF2": [-6.6, -5.0, -3.9], "optB88-vdW": [-5.8, -4.3, -3.3], "spread": [1.0, 0.8, 0.7]}, "notes_on_the_results": {"doubts": ["A stretch of its way has no located saddle, and a higher one may lie there."]}}, "notes_on_the_results": {"doubts": ["At 200 °C, with the inhibitor at 100 Pa and what it gives off at 0.1 Pa, this layer's free energy is about 0.8 eV a cell above that of a layer of 2 molecules, by r²SCAN+rVV10 and a lone molecule's thermal terms. So it would fill only with more of the inhibitor, or less of that gas."]}}, "HfO₂": {"form": "a layer of whole pyridine molecules (pyridine → pyridine*)", "doubts": ["Some of these results are doubtful; see the notes after them."], "molecules_in_the_cell": 2, "molecules_per_nm2": 1.7, "height_Å": 3.2, "bonds_to_the_face": {"N–Hf": {"for_each_molecule": 1.0, "mean_Å": 2.47}}, "share_of_the_face_hidden_from_above": 0.38, "widest_opening_from_above_Å": 7.4, "widest_opening_with_one_missing_Å": 9.1, "face's_protons_left_in_the_cell": {"O–H": 8}, "energy_of_adding_the_first_eV": {"r²SCAN+rVV10": -1.37, "rev-vdW-DF2": -1.19, "optB88-vdW": -1.4, "HSE06-D3(BJ)": -1.48, "ωB97M-V": -1.47, "spread": "0.29 eV (21%)"}, "notes_on_the_results": {"doubts": ["By r²SCAN+rVV10 this form wouldn't be taken up in 100 s at 100 Pa and then stay for a second, between 100 and 300 °C, so the layer may not form.", "The layer that we call full hides 38% of the face, not counting the face's own groups, and has an opening 7.4 Å wide. One more molecule can be added, and only our criterion on its energy stops the layer there."]}}}, "precursor_on_a_full_layer": {"Cu(111)": {"note": "These take the layer as given, though r²SCAN+rVV10 doesn't show it to stay at 350 °C.", "cell": "1.48 nm², with 178 atoms in the slab and its layer, 2×2 k-points and a cutoff of 510 eV", "not_searched": ["The products of an attack at the N that anchors the inhibitor, with a ligand going to the face's Cu didn't keep their bonds as DFT relaxed them."], "whole_molecule": {"held_by": "no bond or hydrogen bond, going by distances", "shortest_distances_Å": {"its Hf to an inhibitor's H": 3.07}, "height_of_its_Hf_above_the_undisturbed_layer's_highest_heavy_atom_Å": 3.6, "bader_charge_of_the_bound_molecule_e": -0.15, "binding_energy_eV": {"r²SCAN+rVV10": -0.38, "rev-vdW-DF2": -0.34, "optB88-vdW": -0.5, "spread": "0.16 eV (42%)"}, "vibrations": "estimated", "desorption": {"log10_rate_constant_per_second": {"r²SCAN+rVV10": ["at once", "at once", "at once"], "rev-vdW-DF2": ["at once", "at once", "at once"], "optB88-vdW": [11.9, 12.8, "at once"]}}}, "fastest_reaction_by_r²SCAN+rVV10_at_250_C": {"equation": "HfCl₄ → HfCl₃* + Cl*", "doubts": ["Some of these results are doubtful; see the notes after them."], "sort": "scission of its Hf–Cl bond", "lengths_at_its_top_Å": {"Hf–Cl, parting": 3.4}, "reaction_energy_eV": {"r²SCAN+rVV10": 0.29, "rev-vdW-DF2": 0.66, "optB88-vdW": 0.53, "spread": "0.37 eV (128%)"}, "vibrations": "from the clean face and estimated", "log10_prefactor_per_second_at_250_C": 12.7, "notes_on_the_results": {"doubts": ["By r²SCAN+rVV10 at 250 °C its product mostly falls back, so its rate rests on the assumed further step, and would be higher if that is quicker.", "The search moved inhibitors by up to 2.0 Å across the face, and the energies include that. No barrier to those moves was calculated, so the layer may block more than this shows."]}}}, "HfO₂": "It wasn't calculated, since this layer isn't shown to stay at any of these temperatures, by any of the methods."}, "precursor_on_a_layer_with_one_molecule_missing": {"Cu(111)": {"note": "These take the layer as given, though r²SCAN+rVV10 doesn't show it to stay at 350 °C.", "cell": "1.48 nm², with 168 atoms in the slab and its layer, 2×2 k-points and a cutoff of 510 eV", "doubts": ["Some of these results are doubtful; see the notes after them."], "whole_molecule": {"held_by": "bonding of its Hf to an inhibitor's C", "shortest_distances_Å": {"its Hf to an inhibitor's C": 2.66}, "height_of_its_Hf_above_the_undisturbed_layer's_highest_heavy_atom_Å": 1.2, "bader_charge_of_the_bound_molecule_e": -0.14, "binding_energy_eV": {"r²SCAN+rVV10": -0.73, "rev-vdW-DF2": -0.6, "optB88-vdW": -0.83, "spread": "0.23 eV (32%)"}, "vibrations": "estimated", "desorption": {"log10_prefactor_per_second_at_250_C": 16.8, "log10_rate_constant_per_second": {"r²SCAN+rVV10": [8.9, 10.4, 11.5], "rev-vdW-DF2": [10.4, 11.6, 12.4], "optB88-vdW": [7.7, 9.4, 10.6], "spread": [2.7, 2.2, 1.8]}}}, "notes_on_the_results": {"doubts": ["The whole precursor also has a lower state between the inhibitors. In r²SCAN+rVV10 it lies at -1.30 eV from the gas, and a held structure on that way in at -0.63. The rates don't wait in it, and so may be too high where it's cool."]}}, "HfO₂": "It wasn't calculated, since this layer isn't shown to stay at any of these temperatures, by any of the methods."}, "comparison": {"about": "These are calculated steps on ideal slabs, and no forecast of whether or where a film grows, even where the methods agree. A rule that we built on such steps called 22 of 50 published cases of selective deposition rightly (44%), where always saying “no selectivity” gets 25. What follows comes from the same states as the rates above. The precursor's uptake is how often an empty site gains it for at least a second. Where the bound molecule stays that long, every collision is assumed to count, less any that a calculated saddle before that state turns back. Otherwise it's the collisions times the chance of its likeliest reaction that leaves its central atom there. It has a range where a product can fall back or carry that atom off, or where the whole molecule, if it ignored its neighbours, would fill most sites but leaves within a second, as the further step that uses that state up takes a second or no time. Where r²SCAN+rVV10 has a by-product leave within that second, its calculated exit is the further step, and gives no range. By our own criterion the inhibitor stays where a lone molecule takes the layer's form within 100 s at 100 Pa, and then can't return to the gas within a second. A form that loses an H to a metal, or an acidic one to a bare metallic nitride's N or a metal's adsorbed O (whose hop to the metal is assumed), stays instead unless it's over 0.2 eV uphill in free energy, with that H adsorbed or gone as H₂ at 0.1 Pa, and always where we lack the H's energy. The layer is then taken to be complete, unless heat removes one of its molecules, or takes one over the top of a scission on a metal (other than a β hydrogen's), within a second, which may only thin it, and the precursor then has no rate. Nor has it where a form that wouldn't last crosses such a top, or loses one of two fragments other than H, sooner than it returns to the gas. Otherwise, where no form stays the surface is taken to be clean, though a few molecules may still break there, and where only another form does, whose layer wasn't calculated, the precursor has no rate. A layer is full by our own cut-off on what a further molecule gains, and a missing molecule's site is as it was before the inhibitor came. Further bonds, cross-links and reactions of a molecule's leftover ligands are left out, and only a few sorts of loss were searched. A form that has given off a by-product is assumed not to return, though on a hydroxylated oxide it might, by taking a neighbouring OH's proton.", "the_inhibitor's_fate": {"Cu(111)": {"note": "These leave out its decomposition, which has no calculated rate.", "r²SCAN+rVV10": ["stays but may not fill its layer", "stays only if its by-product can't return", "doesn't stay"], "rev-vdW-DF2": ["doesn't stay", "doesn't stay", "doesn't stay"], "optB88-vdW": ["doesn't stay", "doesn't stay", "doesn't stay"]}, "HfO₂": {"r²SCAN+rVV10": ["doesn't stay", "doesn't stay", "doesn't stay"], "rev-vdW-DF2": ["doesn't stay", "doesn't stay", "doesn't stay"], "optB88-vdW": ["doesn't stay", "doesn't stay", "doesn't stay"], "HSE06-D3(BJ)": ["doesn't stay", "doesn't stay", "doesn't stay"], "ωB97M-V": ["doesn't stay", "doesn't stay", "doesn't stay"]}}, "log10_of_the_precursor's_uptake_on_Cu(111)_over_that_on_HfO₂": {"without the inhibitor": {"r²SCAN+rVV10": ["-3.0 to 0.0", "-5.5 to 0.0", "-7.2 to 0.0"], "rev-vdW-DF2": ["-8.8 to 0.0", "-10.2 to 0.0", "-11.1 to -0.1"], "optB88-vdW": ["-8.1 to 0.0", "-9.6 to 0.0", "-10.6 to 0.0"], "spread": [5.8, 4.7, 3.9]}}, "at_250_C": {"the inhibitor": "By r²SCAN+rVV10, on Cu(111) the inhibitor stays only if its by-product can't return, and on HfO₂ it doesn't stay. On Cu(111) the layer's form lasts only if the H that it loses is carried off. On Cu(111) the full layer's free energy is about 1.2 eV a cell above that of the clean face, with its by-product at 0.1 Pa, so it may not fill. On Cu(111) no rate is given for the layer's loss by heat. By rev-vdW-DF2 and optB88-vdW, on Cu(111) it doesn't stay.", "without the inhibitor": "By r²SCAN+rVV10, on Cu(111) the precursor is taken up by reacting (HfCl₄ → HfCl₃* + Cl*), at about 10^-1 s⁻¹, or at about 10^4 s⁻¹ if that product, which can fall back, is used up at once. On HfO₂ the precursor binds by 2.8 eV and stays, and is assumed to be taken up at every collision, which is an upper limit, as any barrier on its way in is left out. Its calculated uptake is left undecided between the two by all 3 methods."}}}